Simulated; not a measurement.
{"formula": "ZrFe4Ga8", "space_group": "I4/mmm", "property": "magnetic ground state among collinear orders", "method": {"name": "r²SCAN", "program": "dft", "known_error": "On metals of V to Ni other than oxides and halides in our tests, it told rightly whether a magnet has a net moment or is an antiferromagnet in 82 of 96, made strong magnets' net moments 14% too large on average, and gave moments to 13 of 22 that have no magnetic order. Its competing phases and elements may have used any of our builds. Put on one zero, their energies agreed within 0.13 meV per atom in nine of ten, but about one magnetic run in fifty ended in another state."}, "notes": ["The moments are spins alone, and a site's is that within a sphere whose radius is about 0.4 of its atom's shortest bond.", "A label such as Ga1 counts that element's sites, in the structure's order.", "r²SCAN puts the magnetic metals Cr, Fe and Co too low in energy beside many of their compounds, so one that has been made can seem unstable, most of all where that element is among its competing phases.", "Plain r²SCAN's moments in the antiferromagnetic metals that we tested were about right where the measured ones are large, but 1 to 2 μB too high where those are about 2 μB or less. Plain r²SCAN also gives moments, small or large, to many metals that have no magnetic order."], "caution": "Some of these results are doubtful; see the notes after them.", "structure": {"cell": {"a": 8.588, "c": 5.048}, "sites": [["Zr", "2a", 0, 0, 0], ["Fe", "8f", 0.25, 0.25, 0.25], ["Ga", "8i", 0.3382, 0, 0], ["Ga", "8j", 0.2827, 0.5, 0]], "relaxed_in": "r²SCAN", "starting_structure": "a guess, made by putting other elements into another crystal's structure, and relaxing or resizing it with learned potentials"}, "values": {"magnetic_order": "antiferromagnetic", "kind_of_order_is_decided_in_this_method": false, "net_moment_μB_per_formula_unit": 0.0, "site_moments_μB": {"Fe": [2.31, -2.31], "Ga1": [0.04, -0.04, 0.0], "Ga2": [0.04, -0.04, 0.0]}, "list_of_orders": [{"order": "parallel spins", "energy_meV_per_magnetic_atom": 0}, {"order": "spins opposed in none of the Fe–Fe pairs at 2.53 Å, half at 4.29 Å and half at 6.07 Å", "energy_meV_per_magnetic_atom": 5.4}, {"order": "the ground state's order (spins opposed in none of the Fe–Fe pairs at 2.53 Å, half at 4.29 Å and all at 6.07 Å)", "energy_meV_per_magnetic_atom": 6.7}, {"order": "spins opposed in none of the Fe–Fe pairs at 2.53 Å, all at 4.29 Å and none at 6.07 Å", "energy_meV_per_magnetic_atom": 26}, {"order": "spins opposed in all of the Fe–Fe pairs at 2.53 Å, all at 4.29 Å and none at 6.07 Å", "energy_meV_per_magnetic_atom": 234}]}, "ground_state": {"method": "r²SCAN", "program": "dft", "energy_above_hull_meV_per_atom": 51}, "notes_on_the_results": {"notes": ["By their coarse meshes of k-points, the list's energies can be several meV off.", "The magnetic order is undecided, since the lowest states are too close to rank with confidence. One of them has a net moment of 8.1 μB per formula unit, and the values are for another. Spins are parallel out to 2.52 Å, and opposed in half of the Fe–Fe pairs at 4.29 Å and in half at 4.98 Å. The spins form alternating (100) layers, 4.3 Å apart.", "This is the lowest state found from 15 collinear starts. The list's distances and energies, per Fe, are from rougher runs with fewer k-points, on the structure relaxed from parallel spins. With the two compared states relaxed and with the full k-points, this state lies 2.0 meV per Fe below parallel spins. The list leaves out further states, from +140 up.", "In its magnetic order, a distortion strains the crystal by up to 0.7% and shifts atoms by up to 0.04 Å, which is averaged out in the structure that is given."]}}